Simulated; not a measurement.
{"formula": "Ag5Au7", "space_group": "C2/m", "property": "orbital make-up of the electronic states", "method": {"name": "r²SCAN, with Löwdin's projections of the states", "program": "our DFT code", "known_error": "In our tests on 61 crystals, our DFT code and VASP agreed within 0.05 eV on a centre and 1 point on a share nine times in ten, but another choice of orbitals often changes a share by 10 to 60% of itself, and typically moves a centre by 0.1 eV, or by 0.3 for an early metal's d and 0.7 for a metal's p."}, "notes": ["Our DFT code projects the states on free atoms' orbitals, made orthogonal by Löwdin's method, and our own script averages over energy, so counts and shares are approximate.", "A shell's centre is the mean energy of the middle 80% of its filled states, over all its element's atoms, and its marks are the means around their 10% and 90% points. Its count includes its share of the bonds, so a formally empty shell has one too.", "Energies are from the Fermi level, and states are counted down to −12 eV. A shell may have gaps between its marks, so its centre is a mean and needn't be a level. Weight in a distant band can pull a mark far out, and the centre too.", "Densities of states are of both spins, and are converged to about 5%, except beside narrow peaks and in dips. Those at the Fermi level are averaged over about 0.1 eV, so beside a steep edge they take in its tail.", "These states are calculated without spin–orbit coupling, which would split Au 5d."], "caution": "Some of these results are doubtful; see the notes after them.", "structure": {"cell": {"a": 12.418, "b": 4.132, "c": 9.113, "beta": 116.69}, "sites": [["Ag", "2a", 0, 0, 0], ["Ag", "4i", 0.1673, 0, 0.5006], ["Ag", "4i", 0.2497, 0, 0.2493], ["Au", "2d", 0, 0.5, 0.5], ["Au", "4i", 0.0838, 0, 0.7501], ["Au", "4i", 0.334, 0, 0.9983], ["Au", "4i", 0.4156, 0, 0.7477]], "relaxed_in": "r²SCAN", "starting_structure": "a calculated one from the Alexandria database"}, "values": {"filled_shells": {"Ag 4d": {"electrons_per_atom": 9.9, "centre_eV": -4.63, "lower_mark_eV": -6.2, "upper_mark_eV": -2.9}, "Au 5d": {"electrons_per_atom": 9.8, "centre_eV": -4.29, "lower_mark_eV": -6.3, "upper_mark_eV": -2.5}}, "states_at_the_fermi_level_per_eV_per_atom": 0.24, "mean_states_per_eV_per_atom_in_ranges_from_the_fermi_level": {"−1.5 to 0 eV": 0.25, "−0.3 to 0 eV": 0.25, "0 to 0.3 eV": 0.26, "0 to 1.5 eV": 0.25}, "shares_at_the_fermi_level_percent": {"Au 5d": 17, "Ag 4d": 7, "the rest": 76}, "states_at_the_fermi_level_per_eV_per_atom_of_its_element": {"Ag 4d": 0.043, "Au 5d": 0.071}}, "ground_state": {"method": "r²SCAN", "program": "our DFT code", "energy_above_hull_meV_per_atom": 7, "magnetic_order": "none"}, "notes_on_the_results": {"notes": ["Within 1.5 eV of the Fermi level the density of states, per eV and atom and averaged over about 0.1 eV, is highest (0.26) at +0.35 eV. Within 1.5 eV of the Fermi level it is lowest (0.23) at −1.00 eV.", "The rest of the states lies in shells that aren't named, such as most elements' outer s, or in no orbital, as between the atoms. At the Fermi level it is so large that the named shells are a poor description. Most metals' empty p shells aren't projected on, so their neighbours' counts and shares take in part of that weight."]}, "run_times": {"this_property": ["Our DFT code, r²SCAN single point with density of states (12 atoms, 10×10×10 k-mesh, 18×18×18 k-mesh for the density of states): 2.5 min on 16 vCPUs (AMD EPYC)."]}}